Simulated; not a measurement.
{"formula": "CuGaSnS4", "space_group": "I-4", "property": "band gap", "method": {"name": "HSE06, without phonons or spin–orbit coupling, but for the values that name the coupling", "program": "dft", "known_error": "In our tests on 80 compounds of Cu or Ag, HSE06 missed the measured gap by 0.35 eV on average, and was usually too narrow."}, "notes": ["The change that spin–orbit coupling makes to the gap is from HSE06 made self-consistent with it."], "structure": {"cell": {"a": 5.425, "c": 10.465}, "sites": [["Cu", "2a", 0, 0, 0], ["Ga", "2c", 0, 0.5, 0.25], ["Sn", "2b", 0, 0, 0.5], ["S", "8g", 0.2387, 0.2416, 0.8676]], "relaxed_in": "r²SCAN", "starting_structure": "a calculated one, made by putting other elements into a structure from the Materials Project or the Crystallography Open Database and relaxing it with the learned potential PET-OMat"}, "values": {"band_gap_eV": 2.09, "gap_type": "direct", "valence_top_at": "Γ", "conduction_bottom_at": "Γ", "least_direct_gap_eV": 2.09, "band_gap_with_spin_orbit_eV": 2.09, "least_direct_gap_with_spin_orbit_eV": 2.09}, "ground_state": {"method": "r²SCAN", "program": "dft", "energy_above_hull_meV_per_atom": 32, "band_gap_eV": 1.29, "band_gap_with_spin_orbit_eV": 1.27, "magnetic_order": "none"}, "run_times": {"this_property": ["HSE06 single point with band energies (7 atoms, 5×5×5 k-mesh, bands at 5 k-points): 32 s on 16 vCPUs (AMD EPYC).", "HSE06 single point (7 atoms, 3×3×3 k-mesh): 8 s on 16 vCPUs (AMD EPYC).", "HSE06+SOC single point (7 atoms, 3×3×3 k-mesh): 30 s on 16 vCPUs (AMD EPYC).", "Together these used 19 vCPU-minutes."]}}